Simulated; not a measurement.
{"formula": "TiPdPt6", "space_group": "P4/mmm", "property": "orbital make-up of the electronic states", "method": {"name": "r²SCAN, with Löwdin's projections of the states", "program": "our DFT code", "known_error": "In our tests on 61 crystals, our DFT code and VASP agreed within 0.05 eV on a centre and 1 point on a share nine times in ten, but another choice of orbitals often changes a share by 10 to 60% of itself, and typically moves a centre by 0.1 eV, or by 0.3 for an early metal's d and 0.7 for a metal's p."}, "notes": ["Our DFT code projects the states on free atoms' orbitals, made orthogonal by Löwdin's method, and our own script averages over energy, so counts and shares are approximate.", "A shell's centre is the mean energy of the middle 80% of its filled states, over all its element's atoms, and its marks are the means around their 10% and 90% points. Its count includes its share of the bonds, so a formally empty shell has one too.", "Energies are from the Fermi level, and states are counted down to −12 eV, or −17 for Ti 3d. A shell may have gaps between its marks, so its centre is a mean and needn't be a level. Weight in a distant band can pull a mark far out, and the centre too.", "Densities of states are of both spins, and are converged to about 5%, except beside narrow peaks and in dips. Those at the Fermi level are averaged over about 0.1 eV, so beside a steep edge they take in its tail.", "The rest of the states lies in shells that aren't named, such as most elements' outer s, or in no orbital, as between the atoms. Most metals' empty p shells aren't projected on, so their neighbours' counts and shares take in part of that weight.", "These states are calculated without spin–orbit coupling, which would split Pt 5d."], "structure": {"cell": {"a": 5.56, "c": 3.905}, "sites": [["Ti", "1a", 0, 0, 0], ["Pd", "1c", 0.5, 0.5, 0], ["Pt", "2f", 0, 0.5, 0], ["Pt", "4k", 0.2457, 0.2457, 0.5]], "relaxed_in": "r²SCAN", "starting_structure": "a calculated one from the Alexandria database"}, "values": {"filled_shells": {"Ti 3d": {"electrons_per_atom": 2.7, "centre_eV": -2.97, "lower_mark_eV": -6.0, "upper_mark_eV": -0.6}, "Pd 4d": {"electrons_per_atom": 9.3, "centre_eV": -2.64, "lower_mark_eV": -5.5, "upper_mark_eV": -0.6}, "Pt 5d": {"electrons_per_atom": 8.9, "centre_eV": -3.56, "lower_mark_eV": -6.0, "upper_mark_eV": -0.9}}, "states_at_the_fermi_level_per_eV_per_atom": 0.9, "mean_states_per_eV_per_atom_in_ranges_from_the_fermi_level": {"−1.5 to 0 eV": 1.11, "−0.3 to 0 eV": 0.89, "0 to 0.3 eV": 0.85, "0 to 1.5 eV": 0.66}, "shares_at_the_fermi_level_percent": {"Pt 5d": 78, "Pd 4d": 9, "Ti 3d": 5, "the rest": 8}, "states_at_the_fermi_level_per_eV_per_atom_of_its_element": {"Ti 3d": 0.39, "Pd 4d": 0.62, "Pt 5d": 0.94}}, "ground_state": {"method": "r²SCAN", "program": "our DFT code", "energy_above_hull_meV_per_atom": 1, "magnetic_order": "none"}, "notes_on_the_results": {"notes": ["Within 1.5 eV of the Fermi level the density of states, per eV and atom and averaged over about 0.1 eV, is highest (1.60) at +1.45 eV. Within 1.5 eV of the Fermi level it is lowest (0.23) at +0.85 eV."]}, "run_times": {"this_property": ["Our DFT code, r²SCAN single point with density of states (8 atoms, 441 k-points, 2,448-point k-mesh for the density of states): 13 s on 16 vCPUs (AMD EPYC)."]}}